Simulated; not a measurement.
{"formula": "Sr2ScPt4Zn3", "space_group": "P-4m2", "property": "Bader charges", "method": {"name": "r²SCAN, with Bader's analysis of the density", "program": "our DFT code", "known_error": "In our tests on over 100 crystals, our DFT code's and VASP's mean charges of an element differed by 0.01 e in the median, and by about 0.3 e at most, in perchlorates, where our DFT code's match a calculation with all the electrons."}, "notes": ["Sites are numbered by element in the order of the structure's list, and are given only where an element's atoms differ by 0.05 e or more.", "A Bader charge is not an oxidation state: in a salt it's usually smaller, and in an alloy it also counts how the atoms share the space.", "Our own script averages the atoms' charges, and gives any maximum of the density on a bond between two like atoms of a non-metal or metalloid to those atoms.", "Electrons between the atoms, as in an electride, count as an atom's unless the density has a maximum there.", "The values leave out spin–orbit coupling."], "values": {"mean_charges_e": {"Sr": 1.41, "Sc": 1.59, "Pt": -1.27, "Zn": 0.22}, "charges_of_unlike_sites_e": {"Pt1": -0.84, "Pt2": -0.85, "Pt3": -1.69, "Zn1": 0.12, "Zn2": 0.27}, "mean_basin_volumes_Å3": {"Sr": 18.1, "Sc": 11.6, "Pt": 27.2, "Zn": 15.0}}, "structure": {"cell": {"a": 4.243, "c": 11.19}, "sites": [["Sr", "2g", 0, 0.5, 0.2698], ["Sc", "1a", 0, 0, 0], ["Pt", "1c", 0.5, 0.5, 0.5], ["Pt", "1d", 0, 0, 0.5], ["Pt", "2g", 0, 0.5, 0.8561], ["Zn", "1b", 0.5, 0.5, 0], ["Zn", "2g", 0, 0.5, 0.6258]], "relaxed_in": "r²SCAN", "starting_structure": "a calculated one from the Alexandria database"}, "ground_state": {"method": "r²SCAN", "program": "our DFT code", "energy_above_hull_meV_per_atom": 47, "magnetic_order": "none"}, "run_times": {"this_property": ["Our DFT code, r²SCAN single point with Bader charges (10 atoms, 432 k-points): 37 s on 4 vCPUs (AMD EPYC)."]}}